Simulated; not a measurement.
{"formula": "C13H13BrN2O4", "space_group": "P-1", "property": "electric field gradients and quadrupole couplings", "method": {"name": "r²SCAN+rVV10", "program": "dft", "known_error": "In our tests on 74 crystals, 83 quadrupole couplings of various elements lay typically 10% from the measured ones, and within 25% four times in five, though small ones can be far off."}, "notes": ["The gradients are for atoms at rest. Vzz is the tensor's principal value of largest size. A coupling is the size of eQVzz/h, for the isotope's tabulated quadrupole moment Q (Stone, IAEA, INDC(NDS)-0833, 2021). A site's number counts its element's sites in the structure's order.", "Our tests had no ²H, and no ¹⁴N in a molecule. Where water or a CH₃, NH₃ or NH₄ group turns, a measured coupling is an average, and can be far smaller.", "The remaining notes are on the crystal's structure and ground state.", "In a crystal of molecules, the gap in r²SCAN+rVV10 was typically 35 to 45% narrower than by G₀W₀ in our tests."], "caution": "Some of these results are doubtful; see the notes after them.", "values": {"sites": {"C1": {"Vzz_1e21_V_per_m2": 3.35, "asymmetry": 0.54}, "C2": {"Vzz_1e21_V_per_m2": 2.85, "asymmetry": 0.1}, "C3": {"Vzz_1e21_V_per_m2": 3.34, "asymmetry": 0.27}, "C4": {"Vzz_1e21_V_per_m2": 1.3, "asymmetry": 0.92}, "C5": {"Vzz_1e21_V_per_m2": -3.79, "asymmetry": 0.5}, "C6": {"Vzz_1e21_V_per_m2": 3.34, "asymmetry": 0.23}, "C7": {"Vzz_1e21_V_per_m2": 2.79, "asymmetry": 0.05}, "C8": {"Vzz_1e21_V_per_m2": 2.6, "asymmetry": 0.26}, "C9": {"Vzz_1e21_V_per_m2": 1.33, "asymmetry": 0.43}, "C10": {"Vzz_1e21_V_per_m2": -3.02, "asymmetry": 0.72}, "C11": {"Vzz_1e21_V_per_m2": 3.29, "asymmetry": 0.24}, "C12": {"Vzz_1e21_V_per_m2": 0.98, "asymmetry": 0.3}, "C13": {"Vzz_1e21_V_per_m2": -0.99, "asymmetry": 0.77}, "H1": {"Vzz_1e21_V_per_m2": 3.1, "asymmetry": 0.19, "isotope": "2H", "quadrupole_coupling_size_MHz": 0.214, "highest_NQR_line_MHz": 0.171}, "H2": {"Vzz_1e21_V_per_m2": 2.57, "asymmetry": 0.06, "isotope": "2H", "quadrupole_coupling_size_MHz": 0.178, "highest_NQR_line_MHz": 0.136}, "H3": {"Vzz_1e21_V_per_m2": 2.87, "asymmetry": 0.06, "isotope": "2H", "quadrupole_coupling_size_MHz": 0.198, "highest_NQR_line_MHz": 0.152}, "H4": {"Vzz_1e21_V_per_m2": 2.82, "asymmetry": 0.04, "isotope": "2H", "quadrupole_coupling_size_MHz": 0.195, "highest_NQR_line_MHz": 0.149}, "H5": {"Vzz_1e21_V_per_m2": 3.16, "asymmetry": 0.21, "isotope": "2H", "quadrupole_coupling_size_MHz": 0.218, "highest_NQR_line_MHz": 0.175}, "H6": {"Vzz_1e21_V_per_m2": 2.68, "asymmetry": 0.03, "isotope": "2H", "quadrupole_coupling_size_MHz": 0.185, "highest_NQR_line_MHz": 0.14}, "H7": {"Vzz_1e21_V_per_m2": 2.8, "asymmetry": 0.08, "isotope": "2H", "quadrupole_coupling_size_MHz": 0.193, "highest_NQR_line_MHz": 0.149}, "H8": {"Vzz_1e21_V_per_m2": 2.77, "asymmetry": 0.05, "isotope": "2H", "quadrupole_coupling_size_MHz": 0.192, "highest_NQR_line_MHz": 0.146}, "H9": {"Vzz_1e21_V_per_m2": 2.69, "asymmetry": 0.03, "isotope": "2H", "quadrupole_coupling_size_MHz": 0.186, "highest_NQR_line_MHz": 0.141}, "H10": {"Vzz_1e21_V_per_m2": 2.86, "asymmetry": 0.05, "isotope": "2H", "quadrupole_coupling_size_MHz": 0.198, "highest_NQR_line_MHz": 0.151}, "H11": {"Vzz_1e21_V_per_m2": 2.78, "asymmetry": 0.04, "isotope": "2H", "quadrupole_coupling_size_MHz": 0.192, "highest_NQR_line_MHz": 0.146}, "H12": {"Vzz_1e21_V_per_m2": 2.74, "asymmetry": 0.03, "isotope": "2H", "quadrupole_coupling_size_MHz": 0.189, "highest_NQR_line_MHz": 0.143}, "H13": {"Vzz_1e21_V_per_m2": 2.7, "asymmetry": 0.02, "isotope": "2H", "quadrupole_coupling_size_MHz": 0.187, "highest_NQR_line_MHz": 0.141}, "O1": {"Vzz_1e21_V_per_m2": -16.2, "asymmetry": 0.92, "isotope": "17O", "quadrupole_coupling_size_MHz": 10.1, "highest_NQR_line_MHz": 2.69}, "O2": {"Vzz_1e21_V_per_m2": 19.9, "asymmetry": 0.69, "isotope": "17O", "quadrupole_coupling_size_MHz": 12.3, "highest_NQR_line_MHz": 3.43}, "O3": {"Vzz_1e21_V_per_m2": -22.1, "asymmetry": 0.69, "isotope": "17O", "quadrupole_coupling_size_MHz": 13.7, "highest_NQR_line_MHz": 3.81}, "O4": {"Vzz_1e21_V_per_m2": -22.2, "asymmetry": 0.66, "isotope": "17O", "quadrupole_coupling_size_MHz": 13.7, "highest_NQR_line_MHz": 3.84}, "N1": {"Vzz_1e21_V_per_m2": -9.66, "asymmetry": 0.96, "isotope": "14N", "quadrupole_coupling_size_MHz": 4.77, "highest_NQR_line_MHz": 4.72}, "N2": {"Vzz_1e21_V_per_m2": -2.5, "asymmetry": 0.09, "isotope": "14N", "quadrupole_coupling_size_MHz": 1.24, "highest_NQR_line_MHz": 0.954}, "Br": {"Vzz_1e21_V_per_m2": 71.6, "asymmetry": 0.16, "Vzz_axis": "towards a neighbouring C", "isotope": "79Br", "quadrupole_coupling_size_MHz": 535, "highest_NQR_line_MHz": 268}}}, "structure": {"cell": {"a": 8.475, "b": 9.09, "c": 9.323, "alpha": 79.12, "beta": 64.31, "gamma": 77.49}, "sites": [["C", "2i", 0.0281, 0.2192, 0.192], ["C", "2i", 0.1292, 0.3181, 0.8959], ["C", "2i", 0.1378, 0.3135, 0.0427], ["C", "2i", 0.1482, 0.1069, 0.2573], ["C", "2i", 0.17, 0.1217, 0.3884], ["C", "2i", 0.2227, 0.4129, 0.7646], ["C", "2i", 0.2467, 0.4015, 0.0557], ["C", "2i", 0.247, 0.973, 0.1733], ["C", "2i", 0.298, 0.0183, 0.4459], ["C", "2i", 0.3261, 0.5014, 0.7823], ["C", "2i", 0.3421, 0.4952, 0.9255], ["C", "2i", 0.3944, 0.8746, 0.209], ["C", "2i", 0.4552, 0.9491, 0.3051], ["H", "2i", 0.0168, 0.944, 0.8824], ["H", "2i", 0.0545, 0.7033, 0.7178], ["H", "2i", 0.0477, 0.2487, 0.8835], ["H", "2i", 0.2167, 0.418, 0.6501], ["H", "2i", 0.2267, 0.8043, 0.9358], ["H", "2i", 0.2307, 0.9299, 0.5357], ["H", "2i", 0.2556, 0.3973, 0.1691], ["H", "2i", 0.3425, 0.0816, 0.506], ["H", "2i", 0.3481, 0.7676, 0.274], ["H", "2i", 0.4232, 0.5668, 0.9342], ["H", "2i", 0.459, 0.1354, 0.6506], ["H", "2i", 0.5031, 0.8446, 0.0957], ["H", "2i", 0.469, 0.9614, 0.7713], ["O", "2i", 0.0911, 0.8524, 0.8316], ["O", "2i", 0.2843, 0.8099, 0.006], ["O", "2i", 0.3708, 0.6368, 0.5365], ["O", "2i", 0.4705, 0.3326, 0.3444], ["N", "2i", 0.1921, 0.9421, 0.0746], ["N", "2i", 0.4158, 0.6086, 0.6489], ["Br", "2i", 0.0328, 0.2826, 0.5169]], "relaxed_in": "r²SCAN+rVV10", "starting_structure": "a measured one from the Crystallography Open Database"}, "ground_state": {"method": "r²SCAN+rVV10", "program": "dft", "energy_above_hull_meV_per_atom": 396, "magnetic_order": "none"}, "notes_on_the_results": {"notes": ["By Löwdin's projections, Br's p orbital along the axis of Vzz holds 1.22 electrons, and the two across it 1.93 each on average. These counts move charge from anions to cations, so they compare only between sites with like neighbours, and to about 0.03 electron. In our tests such counts followed large changes of a gradient, but not always those of about 10%.", "Where the asymmetry is near 1, Vzz's sign and axis say little.", "The remaining notes are on the crystal's structure and ground state.", "Its volume ends 6% smaller than in the measured structure from which it began. The calculation leaves out thermal and zero-point expansion."]}, "run_times": {"this_property": ["r²SCAN+rVV10 single point with electric field gradients (66 atoms, 80 k-points): 22 s on 16 vCPUs (AMD EPYC).", "r²SCAN+rVV10 single point (66 atoms, 80 k-points): 79 s on 16 vCPUs (Intel Xeon).", "Together these used 27 vCPU-minutes."]}}